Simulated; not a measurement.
{"property": "capture of carriers at a defect's level", "host": "α-Al₂O₃", "formula": "Al2O3", "space_group": "R-3c", "defect": "N on a site of O next to a vacancy of O", "symbol": "N_O–v_O", "level": "(+2/+1)", "method": "Every value is calculated by DFT, and not measured, in our plane-wave PAW DFT code. Each is under its method's name: the screened hybrid HSE06; DD-r²SCAN, which is r²SCAN with a share of 1/ε∞ = 0.322 of unscreened exact exchange; the middle-range hybrid HISS; or plain r²SCAN, whose gap is too narrow. The cell has 190 sites, on r²SCAN's lattice, with one mean-value k-point and smooth cutoffs centred on 510 eV (HSE06 and HISS) and 540 eV (DD-r²SCAN and r²SCAN). Each charge's start came from a search of many sites, shapes and spins in r²SCAN and HSE06, on an earlier build. HSE06 relaxed those starts. To find two states that a downhill path joins, one charge's structure is then given the other charge and relaxed. Each method relaxed both states at those spins, and followed each along the line through the minima, with closed shells kept unpolarised. Lower electronic states were searched for at both minima's structures, and not at the other points. The points take a looser SCF tolerance than the default, which moved a test's energy by under 0.2 meV. Where the carrier leaves its orbital on the defect, the difference of the two curves is extended as a straight line. Levels have Kumagai and Oba's correction (Phys. Rev. B 89, 195205), and count from that method's own band edges. The ions beyond the cell are added, as a second vibration that a point charge displaces, to the relaxation energies, Huang–Rhys factors, light, barriers and cross-sections. Cross-sections follow Alkauskas, Yan and Van de Walle (Phys. Rev. B 90, 075202), on each method's anharmonic curves. All take HSE06's electron–phonon coupling with the bands within 26 meV of the edge, uncorrected for the cell's charge, and a point charge's Sommerfeld factor at HSE06's harmonic mean mass. That analysis is by our own code. There is no spin–orbit coupling, dispersion term, vibrational entropy or narrowing of the gap by vibrations.", "lab_check": {"result": "This kind missed most of the marks that were set before it was compared with measurements. Only its levels passed. The figures are HSE06's, mostly for Si, Ge and GaN, and no gate oxide or silicon nitride was checked.", "levels": "Passed in HSE06 and DD-r²SCAN, and missed in the other two. 55 of 57 were found, and missed by 0.13 eV on average (10% of the gap), and by up to 0.67. DD-r²SCAN's missed by 0.13, HISS's by 0.18 and r²SCAN's by 0.28. Differences within a host missed by 0.14 eV, which is 90% of their mean size, though those over 0.2 eV had the right sign in 93% of pairs. The only three in oxides (Ga₂O₃ and ZnO) were all about 0.4 eV too shallow (34 to 71% of their depth). HSE06's gaps of GaN and AlN are 8% too narrow, and the other hybrids' 5 to 16% too wide. Oxides' gaps may be further off.", "relaxation_energies": "Missed. 20 were too large by 0.17 eV on average (53% of the measured mean), as an offset and not a factor, and the other hybrids' were larger still. In GaN about 0.07 eV of that comes from how the measured ones are defined. Changes within a host were good to 28%, and those over 0.1 eV had the right sign in 96% of pairs. Ten phonon energies were 37% too low, largely as they leave out the ions beyond the cell.", "light": "Missed. All 16 energies were too low, by 0.45 eV on average (17%; DD-r²SCAN's missed by 12% and HISS's by 11%) and by up to 1.3 in ZnO, though changes over 0.2 eV within a host all had the right sign. Ten widths in GaN were within 11% on average, but their order was unreliable.", "cross_sections": "Missed badly. 30 of 44 got a value. The 16 that release under three times their relaxation energy were off by a median factor of 10, and by up to 10⁵. The other 14 were off by a median factor of about 6,000, and by up to 10¹⁰ or more, nearly all too low, as were all 7 at attractive centres.", "barriers": "Missed. The cross-sections' own had a value for only 11, which missed by 0.02 eV on average, or as much as their size. Of the 16 classical barriers on the curves, 8 were under 0.1 eV, and the rest were 0.12 to 2.3 eV. So a high barrier or a small cross-section here doesn't show that the real capture is slow."}, "known_error": "A random sample, of 69 levels of 25 defects, was repeated in HSE06 in a cell about twice as large, at one k-point. In gaps over 2 eV the levels moved by 0.3% of the gap on average, the relaxation energies by 1.5% of their mean and the barriers by 5% of theirs. In narrower gaps those were 1.3%, 7% and 27%, the last mostly in a few cases. Cross-sections typically moved under twofold, but at worst by over 10⁵ (in Ge). By the later, fuller set of those repeats, about one in nine distances between the minima, and one in seven Huang–Rhys factors, moved by 10% or more. Searching 26 crossings in all coordinates changed their barriers by about 20% of their mean, and lowered 5 by over 0.1 eV. In a small cell, VASP's HSE06 repeated 172 sums of the two relaxation energies to 0.3% of their mean in the wider gaps, and to 0.5% in the narrower. In one more it ended in another electronic state, and was 55% higher. A barrier that rests on an extended curve is rough. Searching 61 defects again, with three times the random moves, found a lower state at 7 of their 183 stable charges (4%).", "definitions": "Q is the mass-weighted distance along the straight line from the higher charge's minimum (x = 0) to the lower's (x = 1). A charge's relaxation energy is its energy at the other's structure above its own minimum. Its phonon energy is from the cell's curvature along Q about that minimum, and its Huang–Rhys factor counts the phonons in its relaxation. A barrier on the curves is the least classical energy at which the two states meet, with the carrier at its band's edge. Tunnelling or a crossing off the line can make a real activation energy far lower, and a repulsive centre's field adds to it. Marcus's is (released − λ)²/4λ, for the mean relaxation energy λ, where the two are within twofold. A capture is inverted if it releases more than the final charge's relaxation energy. Light's energies are vertical ones, between the level and that band's edge. They're given where they lie in the gap and both charges keep the carrier on the defect, and don't show that it glows. A width is at half height, for a Gaussian. It takes one vibration along the line for all those in the cell, and so is narrower than they would give wherever soft and stiff ones both take part. A cross-section is for direct capture by many phonons alone, into one final structure, and is the coefficient over √(3kT/m), with the density-of-states mass. It leaves out capture through excited or hydrogen-like states, other vibrations, Auger capture and light, so a real one can be far larger. The carrier is taken to be in its band, though many oxides trap holes by themselves. A host's atom between the sites, with an empty site beside it, has sometimes just swung aside by about 1 Å, with its bonds whole. A small v is a vacancy.", "notes_with_values_in_HSE06_unless_they_name_another_method": ["Some of these results are doubtful; see the notes after them."], "band_gap_eV": {"HSE06": 8.11, "DD-r²SCAN": 10.15, "HISS": 9.45, "r²SCAN": 7.15}, "level_above_valence_band_eV": {"HSE06": 2.0, "DD-r²SCAN": 3.19, "HISS": 2.68, "r²SCAN": 1.28}, "distance_between_the_minima_u½Å": {"HSE06": 1.64, "DD-r²SCAN": 1.71, "HISS": 1.71, "r²SCAN": 1.59}, "longest_move_of_an_atom_Å": {"HSE06": 0.15, "DD-r²SCAN": 0.16, "HISS": 0.16, "r²SCAN": 0.15}, "part_of_each_relaxation_energy_from_ions_beyond_the_cell_eV": 0.39, "states": [{"charge": 2, "net_spin_μB": 1, "structure_in_HSE06": "One N lies on a 4-fold site of O, with 4 Al at 1.86 to 2.21 Å. A 4-fold site of O is empty, 2.44 Å from the N.", "relaxation_energy_eV": {"HSE06": 1.51, "DD-r²SCAN": 1.65, "HISS": 1.66, "r²SCAN": 1.39}, "phonon_energy_meV": {"HSE06": 58, "DD-r²SCAN": 59, "HISS": 59, "r²SCAN": 58}, "Huang_Rhys_factor": {"HSE06": 23.0, "DD-r²SCAN": 25.0, "HISS": 25.0, "r²SCAN": 21.0}}, {"charge": 1, "net_spin_μB": 0, "structure_in_HSE06": "One N lies on a 4-fold site of O, with 4 Al at 1.81 to 1.96 Å. A 4-fold site of O is empty, 2.54 Å from the N.", "relaxation_energy_eV": {"HSE06": 1.58, "DD-r²SCAN": 1.68, "HISS": 1.7, "r²SCAN": 1.51}, "phonon_energy_meV": {"HSE06": 64, "DD-r²SCAN": 64, "HISS": 64, "r²SCAN": 64}, "Huang_Rhys_factor": {"HSE06": 22.0, "DD-r²SCAN": 24.0, "HISS": 24.0, "r²SCAN": 21.0}}], "electron_capture": {"reaction": "N_O–v_O(+2) + e⁻ → N_O–v_O(+1)", "centre": "attractive", "energy_released_eV": {"HSE06": 6.12, "DD-r²SCAN": 6.96, "HISS": 6.76, "r²SCAN": 5.87}, "barrier_on_the_curves_eV": {"HSE06": "over 2.5", "DD-r²SCAN": "over 2.5", "HISS": "over 2.5", "r²SCAN": "over 2.5"}, "Marcus's_barrier_eV": {"HSE06": "over 2.5", "DD-r²SCAN": "over 2.5", "HISS": "over 2.5", "r²SCAN": "over 2.5"}, "emitted_light_eV": {"HSE06": 4.54, "DD-r²SCAN": 5.28, "HISS": 5.07, "r²SCAN": 4.36}, "its_width_at_0_K_eV": {"HSE06": 0.79, "DD-r²SCAN": 0.8, "HISS": 0.81, "r²SCAN": 0.78}, "absorbed_light_that_frees_the_carrier_eV": {"HSE06": 7.63, "DD-r²SCAN": 8.61, "HISS": 8.42}, "doubts_on_the_cross_section": "In HSE06 the capture releases over three times its relaxation energy, where one vibration gives far too little, and other routes usually take over. An attractive centre often captures much faster through its hydrogen-like states.", "direct_multiphonon_cross_section_at_300_K_cm²": {"HSE06": "under 1e-24", "DD-r²SCAN": "under 1e-24", "HISS": "under 1e-24", "r²SCAN": "under 1e-24"}, "in_HSE06": {"coupling_eV_per_u½Å": 0.0064, "coupling_taken_at": "N_O–v_O(+1)", "Sommerfeld_factor_at_300_K": 20.0}}, "hole_capture": {"reaction": "N_O–v_O(+1) + h⁺ → N_O–v_O(+2)", "centre": "repulsive", "energy_released_eV": {"HSE06": 2.0, "DD-r²SCAN": 3.19, "HISS": 2.68, "r²SCAN": 1.28}, "barrier_on_the_curves_eV": {"HSE06": 0.04, "r²SCAN": 0.0}, "Marcus's_barrier_eV": {"HSE06": 0.03, "DD-r²SCAN": 0.35, "HISS": 0.15, "r²SCAN": 0.01}, "emitted_light_eV": {"HSE06": 0.48, "DD-r²SCAN": 1.54, "HISS": 1.02}, "its_width_at_0_K_eV": {"DD-r²SCAN": 0.8, "HISS": 0.81}, "absorbed_light_that_frees_the_carrier_eV": {"HSE06": 3.57, "DD-r²SCAN": 4.87, "HISS": 4.38, "r²SCAN": 2.79}, "doubts_on_the_cross_section": "With the coupling at N_O–v_O(+1) instead, HSE06 gives 5.3e-20 cm².", "direct_multiphonon_cross_section_at_300_K_cm²": {"HSE06": 4.2e-18, "DD-r²SCAN": 9.1e-21, "HISS": 4e-19, "r²SCAN": 8.6e-18}, "its_range_among_the_hybrids_in_decades": 2.7, "in_HSE06": {"coupling_eV_per_u½Å": 0.034, "coupling_taken_at": "N_O–v_O(+2)", "Sommerfeld_factor_at_300_K": 0.0013, "coefficient_at_300_K_cm³_per_s": 3.4e-11, "cross_section_cm²": {"150 K": 5.4e-19, "450 K": 1.1e-17}, "its_activation_energy_near_300_K_eV": 0.07}}, "agreement_between_methods": {"the_level_lies": {"in the gap's lower half": "HSE06, DD-r²SCAN, HISS and r²SCAN"}, "the_lower_barrier_on_the_curves_is": {"the hole's": "HSE06, DD-r²SCAN, HISS and r²SCAN"}, "the_electron's_capture_is": {"inverted": "HSE06, DD-r²SCAN, HISS and r²SCAN"}, "the_hole's_capture_is": {"inverted": "HSE06, DD-r²SCAN and HISS", "not inverted": "r²SCAN"}, "range_of_λ_among_the_hybrids_as_percent_of_its_mean": 8}, "atoms_in_HSE06": {"orbital_that_takes_the_carrier": "By Löwdin's projections at x = 0.5 and one k-point, which can make like atoms differ, it has 72% on N1 (mostly p), and 1% on the half of the atoms that is furthest from the defect.", "bonds_and_near_distances_that_change_most_Å_from_+2_to_+1": ["Al6–N1 2.210 → 1.957", "Al1–Al2 3.203 → 3.050", "Al3–N1 2.002 → 1.877", "Al1–O1 1.894 → 2.001", "O3–Al7 2.029 → 1.931", "Al3–O4 1.946 → 2.032", "Al6–O2 2.002 → 2.088", "Al5–Al1 2.860 → 2.918", "Al5–Al2 3.969 → 3.919"], "shortest_distances_between_a_vacancy's_neighbours_Å": ["Al–Al 2.86 → 2.92 (2.65 in the perfect crystal)", "Al–Al 3.20 → 3.05 (2.79 in the perfect crystal)", "Al–Al 3.13 → 3.13 (2.79 in the perfect crystal)", "Al–Al 3.73 → 3.74 (3.22 in the perfect crystal)", "Al–Al 3.93 → 3.95 (3.50 in the perfect crystal)", "Al–Al 3.97 → 3.92 (3.50 in the perfect crystal)"], "columns": "atom | place at x = 0, in Å from the defect's middle | move to x = 1, in Å | moments at x = 0 and 1, in μB | Bader charges likewise", "nearest_atoms": ["N1 | 0.70 0.10 0.99 | -0.01 0.07 0.12 | 0.71 0.00 | -1.72 -2.40", "Al1 | 0.07 -1.55 0.40 | 0.02 0.12 0.10 | 0.02 0.00 | 2.56 2.54", "Al2 | 0.10 1.63 0.00 | 0.04 -0.05 0.02 | 0.02 0.00 | 2.55 2.54", "Al3 | 2.41 0.00 2.04 | -0.05 0.02 -0.09 | 0.03 0.00 | 2.58 2.57", "Al4 | -2.61 0.03 -2.00 | 0.00 0.00 0.00 | 0.00 0.00 | 2.56 2.56", "Al5 | 0.08 -1.49 -2.46 | 0.01 0.00 0.04 | 0.00 0.00 | 2.57 2.57", "Al6 | 0.03 1.47 2.59 | 0.01 -0.12 -0.06 | 0.03 0.00 | 2.58 2.57", "O1 | -0.71 -2.52 -1.02 | 0.01 0.02 0.02 | 0.00 0.00 | -1.73 -1.73", "O2 | 0.80 2.73 1.24 | 0.01 0.03 -0.04 | 0.00 0.00 | -1.73 -1.73", "O3 | -0.86 0.02 3.29 | -0.07 -0.01 0.07 | 0.03 0.00 | -1.71 -1.73", "O4 | 3.85 0.01 3.34 | 0.00 -0.01 -0.01 | 0.00 0.00 | -1.72 -1.72", "Al7 | -2.36 0.02 4.66 | 0.00 -0.01 0.00 | 0.00 0.00 | 2.59 2.59"]}, "curves_in_HSE06": {"columns": "x | Q in u½Å | the cell's energy in eV above its own minimum, of N_O–v_O(+2) | of N_O–v_O(+1). Brackets mark a point that the curve leaves out, as one charge's electrons are changing their state there or before it, and a dash one that wasn't obtained.", "points": ["-1.56 | -2.57 | 2.599 | 6.916", "-1.14 | -1.88 | 1.398 | 4.986", "-0.75 | -1.22 | 0.598 | 3.400", "-0.36 | -0.59 | 0.138 | 2.114", "0.00 | 0.00 | 0.000 | 1.182", "0.25 | 0.41 | 0.069 | 0.679", "0.50 | 0.82 | 0.276 | 0.309", "0.75 | 1.23 | 0.625 | 0.079", "1.00 | 1.64 | 1.117 | 0.000", "1.33 | 2.19 | 1.993 | 0.152", "1.66 | 2.72 | (2.961) | 0.617", "1.98 | 3.25 | – | 1.421", "2.30 | 3.77 | – | 2.628"]}, "host_crystal": {"primitive_cell_Å": ["-4.7596 0.0000 0.0000", "2.3798 -4.1219 0.0000", "-2.3798 1.3740 4.3321"], "supercell_matrix": [[-2, -3, -1], [0, 2, -1], [3, 0, -1]], "nearest_image_Å": 12.7, "means_over_directions_in_r²SCAN": {"optical_permittivity": 3.1, "static_permittivity": 10.1, "mean_longitudinal_optical_phonon_meV": 108}, "masses_of_one_band_and_valley_in_HSE06": {"electron": {"density_of_states": 0.38, "harmonic_mean": 0.38}, "hole": {"density_of_states": 2.1, "harmonic_mean": 0.9}}}, "notes_on_the_results": {"notes_with_values_in_HSE06_unless_they_name_another_method": ["This N_O–v_O(+1) lies 0.09 eV above the lowest that was found at that charge, and so is metastable. The level between the two charges' lowest states is at 1.90 eV from the valence band's edge."]}, "run_times": ["HSE06 relaxation and search for lower electronic states in our DFT code, 4 runs (189 atoms): 18 to 30 s each on one H100.", "HSE06 in our DFT code: both charges' relaxations, the points of both curves, and the searches for lower electronic states (189 atoms): 135 s on one H100.", "HSE06 relaxation of the perfect supercell, and band edges in the primitive cell, in our DFT code (190 atoms): 22 s on one H200.", "HSE06 electron–phonon couplings with the band edges in our DFT code (189 atoms): 106 s on one H100.", "DD-r²SCAN in our DFT code: both charges' relaxations, the points of both curves, and the searches for lower electronic states (189 atoms): 208 s on one H100.", "DD-r²SCAN relaxation of the perfect supercell, and band edges in the primitive cell, in our DFT code (190 atoms): 14 s on one H200.", "HISS in our DFT code: both charges' relaxations, the points of both curves, and the searches for lower electronic states (189 atoms): 193 s on one H100.", "HISS relaxation of the perfect supercell, and band edges in the primitive cell, in our DFT code (190 atoms): 28 s on one H200.", "r²SCAN in our DFT code: both charges' relaxations, the points of both curves, and the searches for lower electronic states (189 atoms): 562 s on 32 vCPUs (AMD EPYC 9755).", "r²SCAN relaxation of the perfect supercell, and band edges in the primitive cell, in our DFT code (190 atoms): 12 s on 32 vCPUs (AMD EPYC)."]}